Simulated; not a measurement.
{"formula": "BaSnO3", "space_group": "Pm-3m", "property": "relaxed structure and ground state", "method": {"name": "optB88-vdW", "program": "VASP 6.6.1", "in_general": "The crystal is relaxed with density functional theory in VASP, a plane-wave PAW code, using optB88-vdW, a nonlocal van der Waals functional, with spin. DFT starts from a learned potential's guess (PET-MAD or PET-OMat) where that lies near the starting structure, and from the starting structure too where the guess goes far. A few collinear magnetic orders are tried wherever a moment survives, and the relaxation keeps the starting symmetry unless such an order lowers it. All this is at 0 K, for perfectly ordered crystals, without zero-point energy, spin–orbit coupling or a Hubbard U. VASP gives the energies, forces and stresses, and our own optimiser moves the atoms and the cell, with the stress corrected for the finite cutoff."}, "values": {"volume_Å3_per_atom": 14.39, "density_g_per_cm3": 7.02, "formation_energy_eV_per_atom": -2.456, "band_gap_eV": 0.6, "least_direct_gap_eV": 1.07, "magnetic_order": "none"}, "structure": {"cell": {"a": 4.159}, "sites": [["Ba", "1a", 0, 0, 0], ["Sn", "1b", 0.5, 0.5, 0.5], ["O", "3c", 0, 0.5, 0.5]], "relaxed_in": "optB88-vdW", "starting_structure": "a measured one from the Crystallography Open Database", "before_relaxation": {"space_group": "Pm-3m", "cell": {"a": 4.108}, "sites": [["Ba", "1a", 0, 0, 0], ["Sn", "1b", 0.5, 0.5, 0.5], ["O", "3c", 0, 0.5, 0.5]]}}, "measured": ["Measured at an unlisted temperature: a = 4.108 Å (Megaw, Proceedings of the Physical Society, London 58, 133, 1946; COD 1538370). Cells that old were often given in kX units, and so may be 0.2% too short. The relaxed volume is 3.8% larger."], "notes_on_the_results": {"notes": ["Relaxed BaSnO₃: space group Pm-3m, 5 atoms in the primitive cell, 14.39 Å³ per atom, 7.02 g/cm³", "Neighbours: Ba has 12 O at 2.94 Å [BaO₁₂ cuboctahedron]. Sn has 6 O at 2.08 Å [SnO₆ octahedron]. O has 2 Sn at 2.08 Å (180° apart) and 4 Ba at 2.94 Å. The shortest Ba–Sn distance is 3.60 Å.", "Formation energy: −2.456 eV per atom, from bcc Ba (space group Im-3m), grey Sn (space group Fd-3m) and O₂ molecules.", "Magnetism: no moments survive from a start with parallel spins.", "Band gap (optB88-vdW): 0.60 eV, indirect, from R to Γ. The least direct gap is 1.07 eV, at Γ."]}, "run_times": {"this_calculation": ["VASP, optB88-vdW single point, 2 runs (5 atoms): 16 s (54 k-points, spin-polarised, light settings) and 20 s (256 k-points) on 16 vCPUs (AMD EPYC).", "The learned potential PET-OMat, finite-difference Hessian to precondition DFT's relaxation (5 atoms): 7 s on 4 vCPUs (AMD EPYC).", "VASP, optB88-vdW relaxation (5 atoms, 128 k-points, 3 steps): 37 s on 16 vCPUs (AMD EPYC).", "VASP, optB88-vdW single point with band energies (5 atoms, 256 k-points, bands at 82 k-points): 38 s on 16 vCPUs (AMD EPYC).", "Together these used 30 vCPU-minutes."]}}